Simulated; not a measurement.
{"material": "amorphous Al₄₃Si₃₄Y₂₃ oxide", "nominal_atomic_percent": {"Al": 16.1, "O": 62.55, "Si": 12.73, "Y": 8.61}, "how_its_cells_were_made": "The learned potential PET-MAD-S 1.6 cooled 6 melts of about 101 atoms (starting temperature 3500 to 4100 K) at 78 to 90 K/ps, with its pressure corrected to DFT's, to 45% of their starting temperature, and then to 300 K in a few ps. VASP, in r²SCAN+rVV10 without spin, then relaxed each glass's atoms and volume at 0 K. Springs kept the hot anions from pairing. So fast a quench leaves more disorder than a real glass has, and the composition may really crystallise or unmix.", "cell": "Number 5 of 6. One cell's values scatter about the glass's.", "atoms_in_the_cell": {"Al": 17, "O": 65, "Si": 13, "Y": 9}, "structure": {"method": "A learned potential's quench, last relaxed in r²SCAN+rVV10 by our DFT code.", "cubic_cell_side_angstrom": 10.941, "positions_angstrom": {"Al": [[9.59, 2.22, 5.47], [1.61, 9.04, 0.62], [7.14, 5.7, 7.71], [10.28, 4.69, 3.78], [6.04, 0.27, 8.45], [0.47, 8.8, 7.87], [10.51, 6.68, 1.38], [8.2, 8.83, 8.48], [8.12, 1.91, 9.89], [5.34, 8.1, 8.38], [4.36, 7.28, 0.63], [0.62, 1.78, 3.0], [10.44, 1.81, 0.03], [4.2, 0.47, 10.64], [7.46, 0.02, 6.14], [4.58, 9.92, 5.82], [0.29, 2.85, 8.44]], "O": [[6.63, 1.76, 9.19], [4.09, 10.2, 3.81], [0.41, 8.37, 6.14], [8.28, 10.33, 2.91], [8.88, 5.52, 8.03], [8.83, 9.97, 5.59], [5.97, 1.03, 6.82], [7.62, 10.39, 7.9], [5.07, 9.71, 7.74], [2.33, 1.32, 3.33], [7.99, 7.92, 3.92], [6.6, 2.17, 2.35], [9.19, 3.73, 4.65], [7.41, 4.62, 2.36], [5.07, 4.4, 3.45], [0.81, 1.47, 9.77], [1.18, 10.45, 8.0], [3.87, 3.97, 9.22], [9.61, 2.68, 9.29], [4.07, 1.36, 9.09], [0.11, 8.28, 1.23], [7.93, 9.06, 10.29], [6.47, 4.99, 9.28], [9.85, 6.04, 2.85], [1.49, 7.55, 3.94], [5.51, 3.7, 0.54], [2.01, 2.52, 7.82], [7.99, 1.6, 5.46], [6.32, 9.02, 1.49], [2.76, 5.44, 3.52], [2.74, 7.76, 0.21], [4.29, 2.96, 6.85], [10.9, 1.03, 1.59], [4.29, 5.79, 10.68], [4.89, 6.75, 2.24], [4.45, 0.83, 1.36], [8.02, 3.22, 0.22], [9.02, 0.73, 10.82], [2.09, 9.92, 2.02], [9.79, 8.28, 8.17], [1.26, 7.36, 8.5], [10.86, 1.44, 4.52], [0.95, 5.65, 0.85], [0.4, 9.87, 10.39], [3.49, 8.57, 5.97], [10.34, 9.1, 3.69], [0.4, 5.35, 5.04], [1.6, 10.15, 4.59], [6.77, 4.91, 6.24], [2.48, 3.46, 1.1], [9.0, 6.49, 0.47], [5.7, 10.53, 10.22], [10.63, 2.26, 6.89], [6.2, 10.15, 5.11], [3.57, 0.53, 6.09], [5.41, 8.04, 10.24], [0.49, 4.65, 8.77], [0.51, 3.63, 2.84], [4.71, 6.57, 4.92], [4.37, 6.8, 7.72], [6.99, 7.54, 8.02], [10.77, 3.5, 0.4], [5.13, 1.98, 4.47], [2.44, 6.16, 6.09], [2.72, 10.48, 10.34]], "Si": [[3.57, 2.66, 8.28], [3.82, 7.04, 6.22], [2.64, 10.6, 3.33], [4.39, 5.83, 3.51], [4.75, 1.66, 6.0], [8.75, 9.32, 4.14], [6.43, 9.22, 10.85], [6.94, 3.41, 1.4], [5.16, 4.55, 10.1], [1.35, 10.89, 9.58], [1.04, 4.07, 1.29], [0.69, 8.79, 4.61], [1.77, 6.11, 4.61]], "Y": [[7.58, 6.77, 2.24], [4.09, 2.67, 2.41], [1.37, 0.94, 6.18], [2.21, 5.94, 9.75], [6.91, 3.58, 4.63], [6.07, 10.9, 2.97], [10.73, 6.17, 7.23], [9.67, 10.06, 1.17], [9.22, 4.79, 10.04]]}}, "density": {"method": "The volume that VASP's r²SCAN+rVV10 gave after the learned potential's quench.", "known_error": "It was 4% from the measured density (root mean square) in 45 oxide glasses and dense films.", "g_per_cm3": 3.38}, "thermal_conductivity": {"method": "Calculated by the harmonic theory of Allen and Feldman, in r²SCAN+rVV10 without spin, by our plane-wave PAW DFT code. That relaxed the cell's atoms again at its volume, to 0.003 eV/Å, and found its force constants by perturbation theory, at 500 eV and Γ. They were interpolated to 4×4×4 wavevectors, with the long-ranged forces of the Born charges. A mode's diffusivity sums its couplings to the others by the heat flux, and we gave that sum's delta function a Gaussian's standard deviation of 1.3 meV, which is four spacings of the lower half of the modes. The modes have Bose–Einstein statistics, and the structure is frozen at every temperature. Anharmonicity, the long free paths of sound waves, any electrons' heat and a film's interfaces are left out.", "known_error": "It usually reads low, and it failed its check on films. For about 55 bulk oxide glasses at room temperature, it gave a median 0.8 of the measured value, and 0.65 to 1.1 for eight in ten. About a quarter of those were measured as diffusivities, which we multiplied by our own heat capacities. For 19 oxide and nitride films the median was 0.8 too, but that range was 0.5 to 1.6, and it predicted the changes between one laboratory's films no better than assuming none. In–Zn and In–Ga–Zn oxides read 0.45 to 0.75, and no oxide of Hf or Zr could be checked. Other temperatures are nearly unchecked, and the cold values can be much lower still, as Si₃N₄'s was at 100 K.", "at_300_k_w_per_m_k": 0.934, "along_x_y_and_z_at_300_k_w_per_m_k": [0.99, 0.863, 0.948], "by_temperature_w_per_m_k": {"100 K": 0.437, "150 K": 0.629, "200 K": 0.765, "250 K": 0.862, "300 K": 0.934, "400 K": 1.03, "500 K": 1.08, "600 K": 1.12}}, "dielectric_response": {"method": "Perturbation theory in r²SCAN+rVV10 by our DFT code, on a shifted 2×2×2 mesh, with the ions' part from the harmonic modes at Γ. One soft mode can dominate that part in a cell.", "known_error": "These weren't themselves checked against measurements. In 356 oxide cells both constants were a median 2% above those of a method in VASP, whose static constant erred by about 25% against measured oxides. That one was 1.6 to 1.8 times too high for five of nine films with much La or Zr, and only 0.4 to 0.6 of the four highest measured constants, those of Nb₂O₅, SrTa₂O₆, LaLuO₃ and a bismuth borate.", "electronic_dielectric_constant": 2.84, "static_dielectric_constant": 8.9, "mean_born_charges_e": {"Al": 2.75, "O": -1.85, "Si": 3.17, "Y": 3.6}}, "run_times": ["r²SCAN+rVV10 relaxation, perturbation theory with a field and Allen–Feldman sums in our DFT code (104 atoms): 436 s on 16 vCPUs (AMD EPYC)."]}